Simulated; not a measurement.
{"formula": "C17H14F3N3O2S", "space_group": "P-1", "property": "relaxed structure and formation energy", "method": {"name": "r²SCAN+rVV10", "program": "dft", "known_error": "On molecular and organic crystals with hydrogen in our tests, none with a Hubbard U, it put 14 formation energies 0.1 eV per atom below their measured enthalpies, and made volumes 5% too small, on average. Its competing phases and elements may have used any of our builds. Put on one zero, their energies agreed within 0.13 meV per atom in nine of ten, but about one magnetic run in fifty ended in another state."}, "notes": ["The hull is built from a list of measured and predicted phases of these elements, in the same method. Most of those were relaxed by a learned potential and then loosely by DFT, which in a few left the potential's cell as it was.", "The formation energy leaves out zero-point energy, which matters with so much hydrogen, and in our tests those of compounds rich in N–H bonds lay 0.06 to 0.19 eV per atom below their measured enthalpies.", "The cohesive energy is relative to free atoms, and not to free molecules.", "An organic compound can lie far above the hull and still keep, since its bonds change only over high barriers.", "The groups are judged by their atoms' distances, and leave out bonds to metals.", "A label such as C1 counts that element's sites, in the structure's order.", "The formation energy is relative to graphite, H₂ molecules, O₂ molecules, N₂ molecules, orthorhombic S₈ and F₂ molecules.", "Our list of phases has no other structure of this formula, so none was compared.", "In a crystal of molecules, the gap in r²SCAN+rVV10 was typically 35 to 45% narrower than by G₀W₀ in our tests."], "values": {"formation_energy_eV_per_atom": -0.268, "energy_above_hull_meV_per_atom": 299, "cohesive_energy_eV_per_atom": 5.01, "band_gap_eV": 3.38, "gap_is_direct": true, "least_direct_gap_eV": 3.38, "density_g_per_cm3": 1.62, "volume_Å3_per_atom": 9.76, "magnetic_order": "none", "covalent_groups_of_non_metals_per_formula_unit": {"C17H14F3N3O2S": 1}, "dimensions_of_bonding": 0, "is_polar": false, "nearest_neighbours_Å": {"H–N": 1.02, "C–H": 1.08, "C–N": 1.33, "C–F": 1.35, "N–N": 1.35, "C–C": 1.38, "O–S": 1.44}, "neighbours": {"C1, C4, C5, C7, C8, C11, C12, C15 and C16": "1 H at 1.08 Å and 2 C at 1.38 to 1.40 Å (C–C–C 105 to 122°)", "C2 and C13": "3 C at 1.40 to 1.50 Å", "C3, C14 and C17": "1 N at 1.33 to 1.43 Å and 2 C at 1.39 to 1.49 Å", "C6": "3 F at 1.35 Å and 1 C at 1.49 Å", "C9": "2 C at 1.39 Å (121° apart) and 1 S at 1.77 Å", "C10": "3 H at 1.09 Å and 1 C at 1.50 Å", "H1, H2, H3, H4, H5, H6, H7, H9, H10, H11, H13 and H14": "1 C at 1.08 to 1.09 Å", "H8": "1 N at 1.02 Å, facing 1 N at 1.96 Å (N–H···N 166°)", "H12": "1 N at 1.02 Å, facing 1 O at 1.89 Å (N–H···O 163°)", "O1 and O2": "1 S at 1.44 Å", "N1": "1 C at 1.33 Å and 1 N at 1.35 Å (C–N–N 105°)", "N2": "2 H at 1.02 Å (115° apart) and 1 S at 1.61 Å", "N3": "1 N at 1.35 Å and 2 C at 1.37 and 1.43 Å", "S": "2 O at 1.44 Å (120° apart), 1 N at 1.61 Å and 1 C at 1.77 Å", "F1, F2 and F3": "1 C at 1.35 Å"}, "lowest_mixture_of_other_formulas": [{"formula": "C", "share_of_atoms": 0.412}, {"formula": "NH4F", "space_group": "P-43m", "share_of_atoms": 0.3, "formation_energy_eV_per_atom": -0.962, "structure_is_from": "our own calculations"}, {"formula": "NH4HCO3", "space_group": "Pccn", "share_of_atoms": 0.125, "formation_energy_eV_per_atom": -0.965, "structure_is_from": "the Materials Project"}, {"formula": "NH4HF2", "space_group": "Pmna", "share_of_atoms": 0.1, "formation_energy_eV_per_atom": -1.183, "structure_is_from": "the Materials Project"}, {"formula": "H2O", "space_group": "R-3", "share_of_atoms": 0.037, "formation_energy_eV_per_atom": -1.067, "structure_is_from": "the Materials Project"}, {"formula": "S", "share_of_atoms": 0.025}], "energy_above_that_mixture_meV_per_atom": 299}, "structure": {"cell": {"a": 4.993, "b": 9.837, "c": 16.388, "alpha": 95.94, "beta": 97.08, "gamma": 99.79}, "sites": [["C", "2i", 0.0192, 0.3822, 0.1948], ["C", "2i", 0.0592, 0.3726, 0.1117], ["C", "2i", 0.0517, 0.9222, 0.1853], ["C", "2i", 0.1195, 0.7297, 0.9441], ["C", "2i", 0.1539, 0.8523, 0.5358], ["C", "2i", 0.1881, 0.1932, 0.8396], ["C", "2i", 0.1888, 0.7068, 0.7782], ["C", "2i", 0.2021, -0.0005, 0.1343], ["C", "2i", 0.2481, 0.7366, 0.5025], ["C", "2i", 0.2857, 0.4689, 0.0838], ["C", "2i", 0.2795, 0.9221, 0.6128], ["C", "2i", 0.3255, 0.82, 0.9175], ["C", "2i", 0.3651, 0.8112, 0.8341], ["C", "2i", 0.4119, 0.089, 0.1878], ["C", "2i", 0.4092, 0.2421, 0.3789], ["C", "2i", 0.4675, 0.6897, 0.5441], ["C", "2i", 0.4943, 0.8725, 0.6548], ["H", "2i", -0.0214, 0.8845, 0.5028], ["H", "2i", 0.0978, 0.7379, 1.0094], ["H", "2i", 0.1496, 0.4631, 0.2393], ["H", "2i", 0.1621, 0.9937, 0.0679], ["H", "2i", 0.2587, 0.4651, 0.0165], ["H", "2i", 0.2137, 0.6914, 0.7135], ["H", "2i", 0.2057, 1.0106, 0.6411], ["H", "2i", 0.2283, 0.7979, 0.3204], ["H", "2i", 0.2416, 0.2787, 0.3448], ["H", "2i", 0.2958, 0.5759, 0.1114], ["H", "2i", 0.4847, 0.441, 0.1034], ["H", "2i", 0.4584, 0.6897, 0.3424], ["H", "2i", 0.459, 0.8986, 0.9625], ["H", "2i", 0.4569, 0.3988, 0.4825], ["O", "2i", 0.1085, 0.5016, 0.4068], ["O", "2i", 0.1794, 0.3164, 0.6107], ["N", "2i", 0.1529, 0.9576, 0.2651], ["N", "2i", 0.2585, 0.702, 0.3345], ["N", "2i", 0.3724, 0.059, 0.2657], ["S", "2i", 0.0869, 0.6451, 0.405], ["F", "2i", 0.1133, 0.3189, 0.848], ["F", "2i", 0.3263, 0.1799, 0.9135], ["F", "2i", 0.3663, 0.1982, 0.7843]], "relaxed_in": "r²SCAN+rVV10", "before_relaxation": {"source": "a measured one from the Crystallography Open Database", "space_group": "P-1", "cell": {"a": 5.066, "b": 10.136, "c": 16.778, "alpha": 95.95, "beta": 97.62, "gamma": 100.65}, "sites": [["C", "2i", 0.0065, 0.3861, 0.1963], ["C", "2i", 0.0543, 0.3719, 0.1164], ["C", "2i", 0.061, 0.9285, 0.1875], ["C", "2i", 0.1186, 0.7297, 0.9372], ["C", "2i", 0.1662, 0.848, 0.5371], ["C", "2i", 0.1727, 0.1881, 0.8369], ["C", "2i", 0.196, 0.7018, 0.7784], ["C", "2i", 0.2078, 0.005, 0.1385], ["C", "2i", 0.2508, 0.7363, 0.5052], ["C", "2i", 0.281, 0.4666, 0.0894], ["C", "2i", 0.2871, 0.9145, 0.6132], ["C", "2i", 0.3212, 0.8179, 0.9112], ["C", "2i", 0.3667, 0.8062, 0.8312], ["C", "2i", 0.4126, 0.0944, 0.1896], ["C", "2i", 0.4213, 0.246, 0.3765], ["C", "2i", 0.4583, 0.689, 0.5476], ["C", "2i", 0.4909, 0.8649, 0.655], ["H", "2i", 0.021, 0.8801, 0.5065], ["H", "2i", 0.0965, 0.7375, 0.9937], ["H", "2i", 0.1252, 0.4577, 0.2355], ["H", "2i", 0.171, 0.9983, 0.0801], ["H", "2i", 0.2119, 0.5148, 0.049], ["H", "2i", 0.2256, 0.6877, 0.7224], ["H", "2i", 0.2268, 0.9917, 0.6377], ["H", "2i", 0.247, 0.79, 0.329], ["H", "2i", 0.2748, 0.2772, 0.3462], ["H", "2i", 0.382, 0.529, 0.1346], ["H", "2i", 0.4044, 0.4157, 0.0677], ["H", "2i", 0.435, 0.698, 0.353], ["H", "2i", 0.4366, 0.8907, 0.9507], ["H", "2i", 0.4802, 0.39, 0.4765], ["O", "2i", 0.1191, 0.5123, 0.4063], ["O", "2i", 0.1645, 0.3173, 0.6084], ["N", "2i", 0.1598, 0.9643, 0.2657], ["N", "2i", 0.2699, 0.7121, 0.3426], ["N", "2i", 0.3737, 0.0668, 0.2664], ["S", "2i", 0.0959, 0.6507, 0.4077], ["F", "2i", 0.0988, 0.3039, 0.847], ["F", "2i", 0.3145, 0.176, 0.9073], ["F", "2i", 0.3458, 0.1964, 0.7846]]}}, "measured": ["Measured at 293 K: a = 5.066 Å, b = 10.136 Å, c = 16.778 Å, α = 95.95°, β = 97.62° and γ = 100.65° (Acta Crystallographica C, 1999; COD 2009313). The relaxed volume is 6.2% smaller. In the measured cell, the relaxed fractional coordinates put every atom but H within 0.16 Å of its measured place, and every H within 0.80 Å. A measured place of H is often rough, above all where it was found with X-rays, which hardly see H and put it too near the atom that it is bonded to. One C atom's 3 nearest F in the measured crystal lie at a mean of 1.31 Å, and in the relaxed one the same atoms lie at a mean of 1.35 Å. Either the calculation or the measurement may be at fault, since published coordinates are often much less sure than the cell."], "notes_on_the_results": {"notes": ["DFT reaches this structure both by itself and after a learned potential has taken the relaxation's first steps. No distortion of lower symmetry was looked for, except any that an order of spins or orbitals brings, so the crystal may be unstable against one.", "Its volume ends 6% smaller than in the measured structure from which it began. The calculation leaves out thermal and zero-point expansion.", "The strongest bonds, judged by their lengths, form separate C₁₇H₁₄O₂N₃SF₃ groups, and the shortest contact between those is H–O at 1.89 Å. Between atoms other than H it is O–N at 2.88 Å.", "The NH₄F in the mixture lies 11 meV per atom below a measured form, which is in space group P6_3mc (COD 2107259).", "No moments survive from a start with parallel spins.", "The band gap is direct, at the zone-boundary point k = (0.5, 0, 0). Here k is in the reciprocal axes of the conventional cell."]}, "run_times": {"relaxation_and_ground_state": ["The learned potential PET-MAD, first guess at the structure, which DFT may not use (80 atoms): 80 s on 4 vCPUs (AMD EPYC).", "r²SCAN+rVV10 single point, 2 runs (80 atoms, 18 k-points, spin-polarised): 12 to 13 s each on 16 vCPUs (AMD EPYC).", "r²SCAN+rVV10 relaxation, 3 runs (80 atoms): from 39 s (56 k-points, 2 steps) to 47 s (8 k-points, 19 steps) on 16 vCPUs, summing to 2.1 min.", "r²SCAN+rVV10 single point with band energies, 2 runs (80 atoms, 18 k-points): 26 s (bands at 23 k-points) and 67 s (bands at 56 k-points) on 16 vCPUs (Intel Xeon).", "Together these used 71 vCPU-minutes."]}}